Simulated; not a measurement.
{"film": "hydrogenated amorphous silicon carbonitride (SiCN:H) with 39% H", "guest": "Co", "charge": "+1", "method": "Plane-wave PAW DFT in our DFT code, at Γ, in fixed periodic cells with one added atom of the guest. Many starts were proposed by a learned potential, and r²SCAN found every structure here, with a cutoff of 330 eV, coarse grids and a held total spin. Energies are single points at those structures, with a free spin and the program's search for lower electronic states, in r²SCAN, r²SCAN+rVV10 and PBEsol at 570 eV, and in HSE06 and DD-PBE0 at 510 eV. (The cutoffs are smooth, and the program's warnings quote their upper ends, 10% higher.) Another method may prefer another site, spin or path than r²SCAN's. DD-PBE0 is PBE0 with 1/ε∞ of exact exchange, here 0.3. A full shell with a wide gap was tested for a magnetic state only in r²SCAN. There is no spin–orbit coupling, and no thermal or zero-point term. A cell's highest filled and lowest empty Kohn–Sham levels are given where they lie at the guest, shifted for its images, which can put them outside the gap.", "cells": "The film is modelled by 5 periodic cells, with no surface, which were chosen from 12 for a low energy and a wide gap. Each was built from chosen groups, with no dangling bond, by Wooten, Winer and Weaire's bond switching on our own rough springs, at a chosen 1.9 g/cm³, so its chemistry is assumed, and a deposited film has more defects. The learned potential PET-MAD-S 1.6 then relaxed each, with or without a brief anneal, and kept whichever of 50 or more local disturbances lowered it, and r²SCAN+rVV10 relaxed it to zero stress. This record uses 4 of them.", "check_against_measurements": "This film and charge haven't been checked. In the method's main check, which it missed, singly charged ions' barriers in SiO₂ and As₂Se₃ were about a quarter too low. Six looser comparisons were from 56% too low to 31% too high, and four disputed or doubtful measurements were missed by factors of 2 to 9.", "known_errors": "Cells' barriers scatter by a median 21% of their mean. A missed chain leaves a barrier too high, and a missed site too low. Searched twice as hard from another seed, 11 barriers under 2.8 eV moved by a mean of 7% (37% at worst). Higher ones are usually too high: 11 moved by a mean of 12% (39% at worst), mostly downwards. The RPA, at r²SCAN's structures, differed from 113 full shells' barriers by a mean of 4%, and VASP's r²SCAN from 14 barriers by 1%. In cells four times as large, 9 barriers at charge +1 moved by a mean of 1.4%, and 3 other saddles weren't found again. Real films have rarer and deeper traps, and other defects, than a few small cells do.", "film_alone": {"atoms_in_a_cell": {"Si": 36, "N": 22, "C": 28, "H": 54}, "density_g_per_cm3": 1.89, "r²SCAN_permittivity_at_Γ_as_a_median_of_three_cells": {"static": 4.92, "optical": 3.31}, "gap_at_Γ_eV": {"r²SCAN": 4.04, "r²SCAN+rVV10": 3.95, "PBEsol": 3.52, "HSE06": 4.76, "DD-PBE0": 5.89}}, "definitions": "A cell's barrier is the highest top on the lowest chain of hops found that takes the guest from its lowest site to a site at least 10 Å away, and counts from the lowest site. The search, in r²SCAN, pulled the guest from the low sites in many directions, ran elastic bands between some of them, converged the saddles that mattered, and relaxed to both sides of each. The other methods were run only at the first site and r²SCAN's one or two highest tops, so they can miss their own highest. It's that atom's own barrier, with no field and no other defect. The charge is the whole cell's, and the barrier has no correction for its images. The film's strain energy is that of its atoms as they stand, with the guest taken away, over the untouched film. Its lasting change compares the last site with the first, each emptied and relaxed. Two of the film's atoms count as bonded up to 0.33 Å over their covalent radii's sum, unless both are Si, Ge, B or P and they share two or more N, O or C neighbours. A bond is listed as broken or made only if their distance also changes by over 0.5 Å, and a metal's contacts with metals, Si or Ge aren't listed.", "this_charge's_mean_energy_over_the_stablest_at_mid-gap_eV": {"r²SCAN": 0.4, "HSE06": 0.0}, "mean_barrier_eV": {"r²SCAN": 1.52, "r²SCAN+rVV10": 1.55, "PBEsol": 1.61, "HSE06": 1.47, "DD-PBE0": 1.47}, "methods_spread_percent_of_r²SCAN's": 9, "methods_agree_on_the_cells'_order": false, "rates": {"about": "log₁₀ of the rate a second of such a move, from each method's mean barrier, with an assumed prefactor of 10¹³ a second, no field, and the film and the charge unchanged. An error of 0.2 eV is 1.5 powers of ten at 400 °C.", "100 °C": {"r²SCAN": -7.5, "r²SCAN+rVV10": -7.9, "PBEsol": -8.7, "HSE06": -6.9, "DD-PBE0": -6.9, "r²SCAN's_slowest_and_fastest_cells": [-10.6, -5.0]}, "400 °C": {"r²SCAN": 1.6, "r²SCAN+rVV10": 1.4, "PBEsol": 0.9, "HSE06": 2.0, "DD-PBE0": 2.0, "r²SCAN's_slowest_and_fastest_cells": [-0.1, 3.0]}}, "by_cell": {"cell 1": {"search": "205 pulls and 8 bands met 104 sites and 25 converged saddles, in 10,617 force calls, of which the last 3,733 gained little or nothing.", "barrier_eV": {"r²SCAN": 1.52, "r²SCAN+rVV10": 1.55, "PBEsol": 1.75, "HSE06": 1.4, "DD-PBE0": 1.39}, "r²SCAN": {"lowest_site": {"film's_bonds_changed": "none", "neighbours_Å": "H 1.67, N 2.23, N 2.29, C 2.32, Si 2.33, Si 2.46, C 2.56", "guest's_Bader_charge_e": 0.6, "cell's_moment_μB": 2.0, "guest's_Hirshfeld_moment_μB": 1.76, "highest_filled_level": {"over_the_film's_valence_edge_eV": -0.23, "share_on_the_guest": 0.81}, "lowest_empty_level": {"over_the_film's_valence_edge_eV": 2.55, "share_on_the_guest": 0.67}, "film's_strain_energy_eV": 0.69, "atoms_within_3.6_Å_of_the_guest_xyz": "H -0.04 1.67 -0.09; N 2.16 -0.15 -0.49; N 0.24 -0.68 -2.17; H -0.12 0.03 2.29; C -2.31 -0.09 0.22; Si -1.37 -1.87 0.26; Si -1.57 1.73 0.35; Si 1.44 -1.56 -1.25; C 0.44 -2.52 -0.04; H 2.20 0.58 -1.21; H 1.01 -2.72 0.87; H 2.18 -0.30 2.32; Si -1.18 -1.64 -2.60; N -1.56 2.12 2.02; Si -1.19 0.80 3.08; H 2.24 2.02 1.76; Si 3.46 0.22 0.63; N -1.71 -2.64 1.73"}, "highest_top": {"distance_from_the_lowest_site_Å": 4.9, "film's_bonds_changed_since_then": "none", "neighbours_Å": "H 1.69, H 1.84, Si 2.56", "guest's_Bader_charge_e": 0.7, "cell's_moment_μB": 2.0, "guest's_Hirshfeld_moment_μB": 1.87, "highest_filled_level": {"over_the_film's_valence_edge_eV": -0.35, "share_on_the_guest": 0.79}, "lowest_empty_level": {"over_the_film's_valence_edge_eV": 2.19, "share_on_the_guest": 0.66}, "film's_strain_energy_eV": 0.63, "atoms_within_3.6_Å_of_the_guest_xyz": "H -0.42 0.91 -1.36; H -0.63 -1.49 -0.87; C -1.53 -1.60 -0.24; H 0.24 -1.86 1.28; Si -1.97 -0.79 1.44; N -1.53 0.88 1.97; H 2.55 0.71 0.15; N 1.32 -2.08 -1.25; Si -1.83 1.65 -1.45; C 2.88 -0.34 0.20; H -1.42 -2.63 0.11; H 1.81 1.41 2.01; H 1.58 0.58 -2.57; C 1.51 0.58 2.66; C 1.08 -2.42 1.72; H -1.82 2.57 -0.30; Si 2.31 -1.02 1.98; Si 2.72 -1.07 -1.57; H 0.87 -2.49 -2.06; Si -0.25 1.01 3.19; Si -2.88 -1.41 -1.53; Si 1.37 -3.29 0.08"}, "hops": [{"top_eV": 1.52, "neighbours_at_the_top_Å": "H 1.69, H 1.84, Si 2.56", "next_site_eV": 0.65, "neighbours_there_Å": "H 1.66, H 1.67, N 1.97", "guest_moves_Å": 5.3, "film's_largest_move_Å": 1.6, "lesser_sites_passed": 6}, {"top_eV": 1.43, "neighbours_at_the_top_Å": "H 1.71, H 1.93, N 2.06, H 2.15", "next_site_eV": 0.6, "neighbours_there_Å": "H 1.53, N 1.96, H 2.00, N 2.34", "guest_moves_Å": 0.9, "film's_largest_move_Å": 1.7, "lesser_sites_passed": 2}, {"top_eV": 1.52, "neighbours_at_the_top_Å": "H 1.58, H 1.91, H 1.95, Si 2.48, N 2.57", "next_site_eV": 0.33, "neighbours_there_Å": "H 1.58, H 1.79, N 2.12, N 2.31", "guest_moves_Å": 5.0, "film's_largest_move_Å": 1.6, "lesser_sites_passed": 1}], "film's_bonds_changed_at_the_end": "none", "lasting_change_in_the_film_eV": 0.0}}, "cell 2": {"search": "6 paths that a learned potential proposed, 158 pulls (3 of them drawing together atoms of the film that had lost a bond) and 13 bands met 66 sites and 18 converged saddles, in 7,783 force calls, of which the last 3,927 gained little or nothing.", "barrier_eV": {"r²SCAN": 1.33, "r²SCAN+rVV10": 1.38, "PBEsol": 1.26, "HSE06": 1.32, "DD-PBE0": 1.31}, "r²SCAN": {"lowest_site": {"film's_bonds_changed": {"broken": {"Si–C": 1}, "made": {"Si–N": 1}}, "neighbours_Å": "C 2.00, N 2.13, N 2.20, Si 2.49", "guest's_Bader_charge_e": 0.61, "cell's_moment_μB": 2.0, "guest's_Hirshfeld_moment_μB": 1.85, "highest_filled_level": {"over_the_film's_valence_edge_eV": 0.6, "share_on_the_guest": 0.75}, "lowest_empty_level": {"over_the_film's_valence_edge_eV": 2.7, "share_on_the_guest": 0.65}, "film's_strain_energy_eV": 0.76, "atoms_within_3.6_Å_of_the_guest_xyz": "C -1.06 1.43 0.92; N 0.58 -0.98 -1.80; N -1.74 -1.34 -0.03; Si -0.56 -2.18 -1.06; H 0.40 -1.52 2.05; H 1.89 1.61 -0.95; Si -1.81 1.91 -0.69; Si 0.32 0.69 -2.63; H 1.56 2.05 1.18; N -1.22 1.35 -2.26; Si 0.21 2.30 1.81; Si -1.94 -1.56 1.69; C -0.43 -1.53 2.77; C 1.85 1.63 -2.04; N 0.09 -3.36 0.07; Si -2.76 1.15 1.57; Si -3.25 -0.69 -0.71; H 2.97 -1.81 -0.37"}, "highest_top": {"distance_from_the_lowest_site_Å": 9.3, "film's_bonds_changed_since_then": {"broken": {"Si–N": 1}, "made": {"Si–C": 1}}, "neighbours_Å": "H 2.02, N 2.02, C 2.06, Si 2.19, C 2.35", "guest's_Bader_charge_e": 0.59, "cell's_moment_μB": 2.0, "guest's_Hirshfeld_moment_μB": 1.84, "highest_filled_level": {"over_the_film's_valence_edge_eV": -0.38, "share_on_the_guest": 0.7}, "lowest_empty_level": {"over_the_film's_valence_edge_eV": 2.1, "share_on_the_guest": 0.7}, "film's_strain_energy_eV": 1.55, "atoms_within_3.6_Å_of_the_guest_xyz": "H 0.71 -0.47 -1.83; N 1.45 1.08 0.92; C -0.74 -1.83 0.57; H 0.33 -2.09 0.51; H 2.02 0.80 0.12; Si -2.01 -0.65 -0.56; C -1.88 1.33 -0.48; H -1.05 -1.80 1.62; H -0.29 0.80 2.51; H -1.23 -2.70 0.11; Si -0.69 2.35 -1.71; Si -0.35 -0.31 -2.96; Si 1.06 2.79 0.44; N 0.98 2.58 -1.23; Si -1.77 2.17 1.31; N -1.20 1.22 2.66; C -1.84 -1.19 -2.31; H -3.22 -1.09 0.16; N -0.45 3.29 1.04; N -0.54 1.40 -3.20"}, "hops": [{"top_eV": 1.05, "neighbours_at_the_top_Å": "N 2.04, N 2.11", "next_site_eV": 0.59, "neighbours_there_Å": "H 1.76, N 2.08, N 2.18", "guest_moves_Å": 2.8, "film's_largest_move_Å": 1.6, "lesser_sites_passed": 3}, {"top_eV": 1.01, "neighbours_at_the_top_Å": "H 1.61, N 2.01", "next_site_eV": 0.3, "neighbours_there_Å": "H 1.62, N 2.03, N 2.03, H 2.14", "guest_moves_Å": 2.5, "film's_largest_move_Å": 1.5}, {"top_eV": 0.88, "neighbours_at_the_top_Å": "H 1.53, N 2.10", "next_site_eV": 0.38, "neighbours_there_Å": "H 1.64, H 1.67, H 1.81, N 2.02", "guest_moves_Å": 2.6, "film's_largest_move_Å": 1.1, "lesser_sites_passed": 2}, {"top_eV": 0.76, "neighbours_at_the_top_Å": "H 1.50, N 1.92", "next_site_eV": 0.41, "neighbours_there_Å": "H 1.76, N 2.08, N 2.10, Si 2.28", "guest_moves_Å": 2.6, "film's_largest_move_Å": 0.8}, {"top_eV": 1.16, "neighbours_at_the_top_Å": "H 1.89, N 1.99, H 2.16, Si 2.31", "next_site_eV": 0.68, "neighbours_there_Å": "H 1.82, C 1.97, N 2.02, N 2.18, Si 2.41", "guest_moves_Å": 3.1, "film's_largest_move_Å": 1.0, "lesser_sites_passed": 1}, {"top_eV": 1.33, "neighbours_at_the_top_Å": "H 2.02, N 2.02, C 2.06, Si 2.19, C 2.35", "next_site_eV": 0.35, "neighbours_there_Å": "H 1.64, C 2.16, N 2.22, N 2.24", "guest_moves_Å": 4.8, "film's_largest_move_Å": 1.1, "lesser_sites_passed": 2}], "film's_bonds_changed_at_the_end": {"broken": {"Si–N": 1}, "made": {"Si–C": 1}}, "lasting_change_in_the_film_eV": -0.26}}, "cell 3": {"search": "176 pulls and 23 bands met 61 sites and 8 converged saddles, in 6,751 force calls, of which the last 4,048 gained little or nothing.", "barrier_eV": {"r²SCAN": 1.48, "r²SCAN+rVV10": 1.5, "PBEsol": 1.44, "HSE06": 1.44, "DD-PBE0": 1.45}, "r²SCAN": {"lowest_site": {"film's_bonds_changed": "none", "neighbours_Å": "H 1.82, N 2.14, C 2.26, N 2.35, Si 2.36, N 2.45, Si 2.52", "guest's_Bader_charge_e": 0.68, "cell's_moment_μB": 2.0, "guest's_Hirshfeld_moment_μB": 1.81, "highest_filled_level": {"over_the_film's_valence_edge_eV": 0.2, "share_on_the_guest": 0.81}, "lowest_empty_level": {"over_the_film's_valence_edge_eV": 3.02, "share_on_the_guest": 0.71}, "film's_strain_energy_eV": 0.69, "atoms_within_3.6_Å_of_the_guest_xyz": "H 1.55 0.39 0.87; N -0.57 -1.95 0.65; H 1.79 -1.07 -0.66; C -1.69 0.03 -1.50; N 0.32 2.31 -0.30; Si -1.22 1.78 -0.95; H 0.24 -2.01 1.25; N -1.64 0.14 1.82; Si -0.43 -1.38 -2.06; C 1.42 -1.63 -1.53; H -2.17 0.88 1.37; Si -1.99 -1.48 1.54; Si 1.87 1.56 1.82; H 1.90 1.07 -2.35; N -2.11 2.40 0.44; Si -0.54 3.01 1.03; Si -0.64 0.63 3.13; C 0.20 2.15 2.51; H 2.00 -1.23 -2.37; H 2.69 -1.75 1.01; Si -3.30 -0.77 -0.97; N 0.38 -0.77 3.45; H -0.16 -1.01 -3.45"}, "highest_top": {"distance_from_the_lowest_site_Å": 1.9, "film's_bonds_changed_since_then": "none", "neighbours_Å": "H 1.87, Si 2.26, N 2.26, C 2.31, Si 2.35, C 2.36, Si 2.77", "guest's_Bader_charge_e": 0.64, "cell's_moment_μB": 2.0, "guest's_Hirshfeld_moment_μB": 1.79, "highest_filled_level": {"over_the_film's_valence_edge_eV": -0.18, "share_on_the_guest": 0.81}, "lowest_empty_level": {"over_the_film's_valence_edge_eV": 2.02, "share_on_the_guest": 0.67}, "film's_strain_energy_eV": 0.65, "atoms_within_3.6_Å_of_the_guest_xyz": "H 1.64 0.55 -0.71; H -0.65 -1.54 -1.49; Si -1.02 -2.01 -0.07; N -0.23 1.78 1.37; C -2.25 -0.47 0.23; C 1.45 1.66 -0.70; Si -1.82 1.26 0.78; C 0.90 -2.16 0.31; H 1.52 -1.83 -0.53; H 1.30 -1.69 1.22; H 1.07 -0.08 2.54; Si -0.17 2.16 -1.72; C -1.87 2.07 -0.88; H -0.11 1.15 -2.80; Si 1.31 2.57 0.95; Si -2.74 0.46 -1.42; H -1.99 -0.23 -2.47; H 2.28 1.99 -1.34; H -0.33 -2.24 2.59; N -1.23 -2.43 2.17"}, "hops": [{"top_eV": 1.48, "neighbours_at_the_top_Å": "H 1.87, Si 2.26, N 2.26, C 2.31, Si 2.35, C 2.36, Si 2.77", "next_site_eV": 0.52, "neighbours_there_Å": "H 1.57, H 1.65, H 1.72, H 1.99", "guest_moves_Å": 4.5, "film's_largest_move_Å": 0.6, "lesser_sites_passed": 3}, {"top_eV": 1.19, "top_is": "the highest point of a pull or a band, as no saddle converged", "neighbours_at_the_top_Å": "H 1.66, H 1.98, H 2.08, N 2.09, H 2.17", "next_site_eV": 0.25, "neighbours_there_Å": "H 1.67, N 1.95, N 2.16, N 2.38", "guest_moves_Å": 5.2, "film's_largest_move_Å": 1.7, "lesser_sites_passed": 2}, {"top_eV": 1.16, "neighbours_at_the_top_Å": "H 1.64, H 1.82, N 2.14", "next_site_eV": 1.01, "neighbours_there_Å": "H 1.66, H 1.81, N 2.13", "guest_moves_Å": 1.8, "film's_largest_move_Å": 2.0, "lesser_sites_passed": 1}, {"top_eV": 1.2, "neighbours_at_the_top_Å": "H 1.69, N 2.02, H 2.02", "next_site_eV": 1.09, "neighbours_there_Å": "H 1.85, H 1.92, N 2.13, N 2.36", "guest_moves_Å": 2.0, "film's_largest_move_Å": 0.6}], "film's_bonds_changed_at_the_end": "none", "lasting_change_in_the_film_eV": 0.0}}, "cell 4": {"search": "269 pulls and 16 bands met 124 sites and 28 converged saddles, in 12,060 force calls, of which the last 4,034 gained little or nothing.", "barrier_eV": {"r²SCAN": 1.75, "r²SCAN+rVV10": 1.76, "PBEsol": 1.99, "HSE06": 1.71, "DD-PBE0": 1.71}, "r²SCAN": {"lowest_site": {"film's_bonds_changed": "none", "neighbours_Å": "H 1.74, H 1.77, N 2.22, N 2.27, N 2.46", "guest's_Bader_charge_e": 0.69, "cell's_moment_μB": 2.0, "guest's_Hirshfeld_moment_μB": 1.81, "highest_filled_level": {"over_the_film's_valence_edge_eV": 0.24, "share_on_the_guest": 0.82}, "lowest_empty_level": {"over_the_film's_valence_edge_eV": 2.93, "share_on_the_guest": 0.6}, "film's_strain_energy_eV": 0.54, "atoms_within_3.6_Å_of_the_guest_xyz": "H 0.77 1.42 0.65; H -1.18 1.25 -0.41; N -1.68 -1.21 -0.81; H 0.91 0.96 -1.79; N -0.57 -1.42 1.68; Si -2.40 0.32 -0.08; N 1.66 -1.77 -0.35; Si 1.34 1.12 2.07; Si -1.44 -2.43 0.46; C 1.90 0.56 -2.10; H 2.48 -1.52 0.19; H 2.89 -0.30 1.00; Si 1.97 -1.29 -1.99; Si 1.11 -1.80 2.26; C 2.38 -0.39 1.96; Si -1.39 -0.26 2.84; Si -1.21 -1.56 -2.53; H 2.65 1.06 -1.48; C -2.75 0.66 1.82; C 0.10 0.81 3.36"}, "highest_top": {"distance_from_the_lowest_site_Å": 12.1, "film's_bonds_changed_since_then": "none", "neighbours_Å": "H 1.74, H 1.87, H 1.96, N 2.05, H 2.13", "guest's_Bader_charge_e": 0.69, "cell's_moment_μB": 2.0, "guest's_Hirshfeld_moment_μB": 1.87, "highest_filled_level": {"over_the_film's_valence_edge_eV": -0.05, "share_on_the_guest": 0.81}, "lowest_empty_level": {"over_the_film's_valence_edge_eV": 2.55, "share_on_the_guest": 0.75}, "film's_strain_energy_eV": 1.16, "atoms_within_3.6_Å_of_the_guest_xyz": "H 1.28 -0.05 1.17; H -1.31 -0.44 1.26; H -0.89 1.75 0.04; N 0.25 0.68 -1.92; H 1.23 -1.54 -0.80; H 0.03 1.66 -1.69; C -1.19 -0.10 2.33; H -0.21 -0.42 2.70; N 0.85 -2.11 -1.56; C -0.93 2.58 0.77; Si 2.29 1.15 1.29; Si 2.07 0.89 -1.93; N 2.62 1.49 -0.40; H 0.77 -2.83 1.20; H -2.51 1.20 -1.64; Si -1.38 1.79 2.48; Si -0.90 0.63 -3.43"}, "hops": [{"top_eV": 1.32, "neighbours_at_the_top_Å": "H 1.65, H 1.69, H 1.92, H 1.99", "next_site_eV": 0.82, "neighbours_there_Å": "H 1.65, H 1.81, N 2.19", "guest_moves_Å": 3.7, "film's_largest_move_Å": 0.5, "lesser_sites_passed": 1}, {"top_eV": 1.04, "neighbours_at_the_top_Å": "H 1.56, N 2.08", "next_site_eV": 0.65, "neighbours_there_Å": "H 1.57, N 2.08, N 2.09", "guest_moves_Å": 1.6, "film's_largest_move_Å": 1.7}, {"top_eV": 1.36, "neighbours_at_the_top_Å": "H 1.79, H 1.89, N 2.02, Si 2.58", "next_site_eV": 0.45, "neighbours_there_Å": "C 2.01, H 2.08, H 2.10, N 2.22, Si 2.27", "guest_moves_Å": 4.2, "film's_largest_move_Å": 2.1, "lesser_sites_passed": 3}, {"top_eV": 0.99, "neighbours_at_the_top_Å": "C 1.92, Si 2.22", "next_site_eV": 0.33, "neighbours_there_Å": "H 1.62, C 2.04, H 2.14, N 2.28, C 2.31, Si 2.40", "guest_moves_Å": 3.1, "film's_largest_move_Å": 0.8, "lesser_sites_passed": 1}, {"top_eV": 0.73, "neighbours_at_the_top_Å": "H 1.60, N 2.03, C 2.31, C 2.32, Si 2.48", "next_site_eV": 0.36, "neighbours_there_Å": "H 1.71, N 2.00, C 2.17, N 2.49, Si 2.60", "guest_moves_Å": 2.1, "film's_largest_move_Å": 0.9, "lesser_sites_passed": 2}, {"top_eV": 1.75, "neighbours_at_the_top_Å": "H 1.74, H 1.87, H 1.96, N 2.05, H 2.13", "next_site_eV": 1.04, "neighbours_there_Å": "H 1.75, N 2.03, N 2.15", "guest_moves_Å": 2.8, "film's_largest_move_Å": 1.7, "lesser_sites_passed": 1}], "film's_bonds_changed_at_the_end": "none", "lasting_change_in_the_film_eV": 0.07}}}, "doubts": ["Some of these results are doubtful; see the notes after them."], "notes_on_the_results": {"doubts": ["In cell 4 a clearly lower chain goes 9.5 Å, so the barrier depends much on the distance that is asked.", "In the single step over the highest top in cell 4, one of the film's atoms moves 2.3 Å, and the guest only 0.3 Å. That may be what frees the guest, or a lower chain may avoid it."]}, "run_times": ["further relaxations at one charge, in r²SCAN at the searches' cutoff, in our DFT code, 4 runs (141 atoms): 143 to 225 s each on one H200.", "a stretch of the search for hops, in r²SCAN at the searches' cutoff, in our DFT code, 5 runs (141 atoms): 1,044 to 3,212 s each on one H200.", "single points in r²SCAN, with the search for lower states, in our DFT code, 13 runs (140 to 141 atoms): 39 to 1,280 s each on 8 vCPUs (AMD EPYC, AMD EPYC 9755, Intel Xeon, Intel Xeon 6975P-C, Intel Xeon Platinum 8259CL).", "single points in r²SCAN, then r²SCAN+rVV10, then PBEsol, with the search for lower states, in our DFT code, 10 runs (141 atoms): 165 to 347 s each on 8 vCPUs (AMD EPYC, AMD EPYC 9755, Intel Xeon).", "single points in HSE06, then DD-PBE0, with the search for lower states, in our DFT code, 9 runs (141 atoms): 30 to 52 s each on one H200.", "relaxations of the film with the guest taken out, in r²SCAN at the searches' cutoff, in our DFT code, 4 runs (140 atoms): 165 to 254 s each on 4 vCPUs (AMD EPYC, AMD EPYC 9755, Intel Xeon).", "searches for saddles and their ends with a learned potential, and not DFT, 2 runs (141 atoms): 233 to 289 s each on one shared H100.", "saddles from proposed paths, in r²SCAN at the searches' cutoff, in our DFT code (141 atoms): 197 s on one H200.", "bands that could complete a lower chain, in r²SCAN at the searches' cutoff, in our DFT code, 4 runs (141 atoms): 118 to 147 s each on one H100.", "a stretch of the search for hops, in r²SCAN at the searches' cutoff, in our DFT code (141 atoms): 1,461 s on one H100.", "single points in HSE06, then DD-PBE0, with the search for lower states, in our DFT code (141 atoms): 41 s on one H100."]}